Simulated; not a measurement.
{"formula": "Ba6PtAg2", "space_group": "P2_1/c", "property": "electric field gradients and quadrupole couplings", "method": {"name": "r²SCAN", "program": "our DFT code", "known_error": "In our tests on 74 crystals, 83 quadrupole couplings of various elements lay typically 10% from the measured ones, and within 25% four times in five, though small ones can be far off."}, "notes": ["The gradients are for atoms at rest. Vzz is the tensor's principal value of largest size. A coupling is the size of eQVzz/h, for the isotope's tabulated quadrupole moment Q (Stone, IAEA, INDC(NDS)-0833, 2021). A site's number counts its element's sites in the structure's order. The gradients are calculated with harder PAW data than usual, which can change the gradients at elements other than Pt by about a tenth.", "Spin–orbit coupling is left out, which can move the gradients at and beside Pt. In our tests it moved some heavy elements' by next to nothing, and Bi's in Bi₂Se₃ by over half.", "The gradient at Pt is what is left of large parts that cancel. In our repeats of gradients over 0.3 × 10²¹ V/m² that passed our other checks, our DFT code's and VASP's sizes differed by over a quarter at 3 of 36 sites of Pd and 12 of 55 of Pt."], "caution": "Some of these results are doubtful; see the notes after them.", "structure": {"cell": {"a": 7.949, "b": 8.786, "c": 13.955, "beta": 122.07}, "sites": [["Ba", "4e", 0.0929, 0.0455, 0.2425], ["Ba", "4e", 0.2385, 0.6912, 0.0731], ["Ba", "4e", 0.3821, 0.1727, 0.0632], ["Pt", "2a", 0, 0, 0], ["Ag", "4e", 0.3128, 0.1112, 0.76]], "relaxed_in": "r²SCAN", "starting_structure": "a calculated one from the Open Quantum Materials Database"}, "values": {"sites": {"Ba1": {"Vzz_1e21_V_per_m2": -3.6, "asymmetry": 0.6, "isotope": "137Ba", "quadrupole_coupling_size_MHz": 20.6, "highest_NQR_line_MHz": 10.9}, "Ba2": {"Vzz_1e21_V_per_m2": -5.49, "asymmetry": 0.84, "isotope": "137Ba", "quadrupole_coupling_size_MHz": 31.3, "highest_NQR_line_MHz": 17.4}, "Ba3": {"Vzz_1e21_V_per_m2": -3.19, "asymmetry": 0.87, "isotope": "137Ba", "quadrupole_coupling_size_MHz": 18.2, "highest_NQR_line_MHz": 10.2}, "Ag": {"Vzz_1e21_V_per_m2": -3.73, "asymmetry": 0.83}}}, "ground_state": {"method": "r²SCAN", "program": "our DFT code", "energy_above_hull_meV_per_atom": 16, "magnetic_order": "none"}, "notes_on_the_results": {"notes": ["By Löwdin's projections, Pt's d orbitals hold 9.16 electrons, and dxy + dx²−y² − (dxz + dyz)/2 − dz² is −0.01, with z along the axis of Vzz. These counts move charge from anions to cations, so they compare only between sites with like neighbours, and to about 0.03 electron. A positive imbalance makes Vzz more positive, but uneven p orbitals, which aren't counted, often outweigh it.", "At Ba1, Ba2, Ba3 and Ag, a coarser mesh of k-points may change the gradient by up to a quarter, or by 0.04 × 10²¹ V/m² where it is small.", "Where the asymmetry is near 1, Vzz's sign and axis say little."]}, "run_times": {"this_property": ["Our DFT code, r²SCAN single point with electric field gradients, 2 runs (18 atoms, 800 eV cutoff): 78 s (120 k-points) and 3.9 min (252 k-points) on 16 vCPUs (AMD EPYC).", "Our DFT code, r²SCAN single point (18 atoms, 120 k-points): 61 s on 16 vCPUs (Intel Xeon).", "Together these used 99 vCPU-minutes."]}}